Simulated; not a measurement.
{"formula": "Ba6AuZn2", "space_group": "C2/m", "property": "a calculation that gave no result", "of": {"calculation": "the analysis of the shells"}, "method": {"name": "the analysis of the shells, for the crystal as relaxed in r²SCAN", "program": "dft"}, "caution": "The crystal's structure or ground state is in some doubt; see the notes after the results.", "structure": {"cell": {"a": 16.356, "b": 11.66, "c": 33.47, "beta": 90.78}, "sites": [["Ba", "4i", 0.0502, 0, 0.3889], ["Ba", "4i", 0.0514, 0, 0.891], ["Ba", "4i", 0.2294, 0, 0.477], ["Ba", "4i", 0.2293, 0, 0.7867], ["Ba", "4i", 0.2307, 0, 0.9794], ["Ba", "4i", 0.2331, 0, 0.2848], ["Ba", "4i", 0.438, 0, 0.3773], ["Ba", "4i", 0.4448, 0, 0.8826], ["Ba", "8j", 0.086, 0.2975, 0.2962], ["Ba", "8j", 0.0875, 0.2316, 0.5411], ["Ba", "8j", 0.0889, 0.233, 0.0401], ["Ba", "8j", 0.0886, 0.3011, 0.7928], ["Ba", "8j", 0.1495, 0.1745, 0.1694], ["Ba", "8j", 0.1515, 0.178, 0.6716], ["Ba", "8j", 0.1667, 0.3317, 0.9155], ["Ba", "8j", 0.1676, 0.3337, 0.4172], ["Au", "2a", 0, 0, 0], ["Au", "2c", 0, 0, 0.5], ["Au", "4i", 0.1644, 0, 0.088], ["Au", "4i", 0.1641, 0, 0.5901], ["Au", "4i", 0.4368, 0, 0.2806], ["Zn", "4i", 0.0016, 0, 0.7154], ["Zn", "4i", 0.005, 0, 0.7868], ["Zn", "4i", 0.4418, 0, 0.5207], ["Zn", "4i", 0.4446, 0, 0.0227], ["Zn", "8j", 0.2431, 0.3926, 0.1186], ["Zn", "8j", 0.2496, 0.1098, 0.3795]], "relaxed_in": "r²SCAN", "starting_structure": "a calculated one from the Alexandria database"}, "ground_state": {"method": "r²SCAN", "program": "dft", "energy_above_hull_meV_per_atom": 54, "magnetic_order": "ferrimagnetic", "kind_of_order_is_decided_in_this_method": false}, "notes_on_the_results": {"notes": ["The DFT code has no result, since this run didn't finish.", "The remaining notes are on the crystal's structure and ground state.", "The crystal's relaxation began in space group Immm with 18 atoms in the primitive cell, and didn't keep that symmetry.", "The magnetic order is undecided, since a rougher run with opposed spins, which are slight within the atomic spheres, ended near or below parallel spins and wasn't followed up. DFT often gives a metal weak moments that the real one lacks, so this one's may not be real."]}, "run_times": {"this_calculation": ["r²SCAN single point with density of states, with its SCF unconverged, 2 runs (72 atoms, 48 k-points, 147-point k-mesh for the density of states, spin-polarised): 2.5 to 5.0 h each on 32 vCPUs (Intel Xeon).", "r²SCAN single point with density of states, out of memory (72 atoms, 48 k-points, 147-point k-mesh for the density of states, spin-polarised): 8 s on 32 vCPUs (Intel Xeon).", "Together these used 240 vCPU-hours."]}}